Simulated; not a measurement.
{"molecule": "TaF4(NHMe)", "what": "How tetrafluoro(methylamido)tantalum ionises, takes up an electron and breaks into ions, in the gas", "formula": "CH4F4NTa", "ligands": {"NHMe": "methylamido"}, "about": "Each species is calculated as one molecule in vacuum, in its lowest form found. Molecules are chosen to fill series, and some have never been made.", "series": ["The ions of TaF4X, in the gas", "Ions by the loss of F from TaF4X, in the gas", "Ions by the loss of X from TaF4X, in the gas"], "method": {"program": "PySCF 2.15.1, with density fitting. Our own code converges most of its orbitals, by direct minimisation, moves the atoms, and does some of its sums in a faster order.", "structures": "Relaxed in ωB97X-D3(BJ) and def2-TZVP (def2-SVP on C and H past 12 atoms), with core potentials beyond Kr, and with diffuse s and p functions for an anion. Differences of its forces gave the harmonic vibrations. Hirshfeld's charges and spins rest on spherical, spin-restricted Hartree–Fock atoms in their ground configurations, with fractional fillings.", "search": "A neutral's shapes, conformers and spins were searched with the learned potential OrbMol-v2, and then with DFT. Each ion was relaxed in its likely spins, first in def2-SVP, from the neutral's structure, from forms that the potential proposed and, with up to 8 atoms, from stretched and bent ones. It's the lowest form that any start reached, even if its bonds changed. Other isomers weren't searched for, and may lie lower.", "energies": "Differences of single points on those structures, with all electrons and scalar relativity (X2C), in x2c-TZVPPall with diffuse s, p and d functions (on H, x2c-TZVPall with a diffuse s). Each electronic state is the lowest found in ωB97X-D3(BJ), and the other methods start from it. Open shells are unrestricted, and so is a singlet where that was found to lower it. The main method is ωB97M-V, whose VV10 term is added after convergence, and B2GP-PLYP is a double hybrid. Each species has the spin that is lowest in ωB97M-V, unless all three other functionals put another lower. PBE0, and r²SCAN more so, tend to spread a hole or an extra electron too widely, which makes such ions too stable. An anion counts only if it holds its electron, in ωB97M-V and at its own structure, since the energy of one that doesn't depends on the basis.", "CCSD(T)": "On BHandHLYP's determinant of the same state, in x2c-QZVPPall with diffuse s to f functions (on H, x2c-TZVPPall with diffuse s and p). The empty orbitals are cut to the natural ones with fillings over about 10⁻⁴, and MP2 adds the rest. The valence is correlated, with the outer core of groups 1 to 12 and the filled d shell of groups 13 and 14. It isn't extrapolated to a complete basis.", "shared_terms": "Every method's value includes the same spin–orbit shift, from two-component X2C with Boettger's screening, in a split-valence basis, with 30% exact and 70% non-collinear Slater exchange, whose spin part is scaled where a transition metal's spin would otherwise change. In tests that scaling itself lowered a state by up to 0.14 eV (2% of an ionisation energy), and which states had it isn't recorded. The shift can also miss much of a degenerate level's lowering, which matters most in small radicals of heavy metals. Adiabatic values and thresholds are for 0 K, with the same unscaled zero-point energies. Vertical ones have none. An affinity is positive where the anion lies below the neutral.", "neutrals_whose_search_was_refined_in_PBE0-D3(BJ)_in_dft": ["TaF4(NHMe)", "TaF4", "NHMe"]}, "checks_against_measurements": ["On 24 measured vertical ionisation energies of transition metals' compounds (d⁰ and d¹⁰ halides and oxides, metallocenes and two carbonyls), ωB97M-V is off by a mean of 0.22 eV (2.3%), which passes the limit of 5% that was set beforehand, as do its trends. It had no case like this one, so this counts as unchecked.", "On 23 measured adiabatic ionisation energies of transition metals' compounds (small oxides, carbonyls, Cp compounds and three monofluorides), ωB97M-V is off by a mean of 0.22 eV (2.9%), which passes the limit of 5% that was set beforehand, as do its trends. It had no case like this one, so this counts as unchecked.", "On 36 measured adiabatic electron affinities of transition metals' compounds (mostly oxides and carbonyls, with only two halides), ωB97M-V is off by a mean of 0.20 eV (9.8%), which passes the limit of 12% that was set beforehand, as do its trends. It had no case like this one, so this counts as unchecked.", "On 14 measured vertical detachment energies (two thirds of them of metal halides' closed-shell anions), ωB97M-V is off by a mean of 0.13 eV (2.7%), but that is too few to judge. It gave no value for 1 more. Its mean signed error is -2.0%, and its largest is 0.22 eV. Its differences between related molecules are 17% off, and 5 of the 5 that are clearly not zero have the right sign. The other methods' mean errors are PBE0-D3(BJ) 11.1% on 14, r²SCAN-D4 15.0% on 14, B2GP-PLYP-D3(BJ) 5.4% on 14, CCSD(T) 1.2% on 14.", "On 16 measured thresholds of dissociative ionisation (of halomethanes, three hydrides and three carbonyls), ωB97M-V is off by a mean of 0.25 eV (2.1%), which passes the limit of 3% that was set beforehand, as do its trends. It had no case like this one, so this counts as unchecked.", "Vertical affinities and the other thresholds have no check of their own."], "check_of_the_search": "120 of these molecules, of up to 25 atoms, were drawn at random and calculated again from other starts, with twice the search. Of 63 main-group ones, 59 kept their ionisation energies and adiabatic affinity within 0.05 eV (about 0.5% of an ionisation energy), and in 1 a value changed by over 0.2 eV or only one search found the ion. Of 57 with a transition metal, 54 kept their ionisation energies and adiabatic affinity within 0.05 eV (about 0.5% of an ionisation energy), and in none a value changed by over 0.2 eV or only one search found the ion.", "check_in_a_second_code": "Psi4 1.11 repeated ωB97M-V's single points for 56 small molecules drawn at random, from its own first guess and with no search for the electronic state. Of 99 adiabatic ionisation energies and affinities, 88 agree within 0.02 eV (about 0.2% of an ionisation energy, or 1% of an affinity), and 9 differ by over 0.1 eV. In 8 of those Psi4's total energies are the higher, as they would be if it stopped in a higher state. The median difference is 0.3 meV. ", "ionisation": {"vertical_ionisation_energy": {"eV": {"ωB97M-V": 10.4, "PBE0-D3(BJ)": 10.26, "r²SCAN-D4": 10.1, "B2GP-PLYP-D3(BJ)": 10.44, "CCSD(T)": 10.54}, "agreement": "They agree on its sign, and span 0.44 eV (4% of ωB97M-V's).", "of_which_eV": {"spin–orbit": 0.0}}, "adiabatic_ionisation_energy": {"eV": {"ωB97M-V": 9.3, "PBE0-D3(BJ)": 9.18, "r²SCAN-D4": 9.08, "B2GP-PLYP-D3(BJ)": 9.33, "CCSD(T)": 9.39}, "agreement": "They agree on its sign, and span 0.31 eV (3% of ωB97M-V's).", "of_which_eV": {"zero-point": -0.05, "spin–orbit": -0.01}}, "the_ion's_relaxation_from_the_neutral's_structure_in_ωB97M-V_eV": -1.05, "the_orbital_that_is_emptied_in_ωB97M-V": {"percent_on": {"N 2p": 69, "H 1s": 11, "Ta 5d": 9, "F 2p": 5, "C 2p": 5}, "rms_radius_Å": 1.5, "without_that_electron_it_is_a": "doublet"}}, "attachment": {"vertical_electron_affinity": {"eV": {"ωB97M-V": 0.31, "PBE0-D3(BJ)": 0.39, "r²SCAN-D4": 0.38, "B2GP-PLYP-D3(BJ)": 0.16, "CCSD(T)": 0.23}, "agreement": "They agree on its sign, and span 0.23 eV (74% of ωB97M-V's).", "of_which_eV": {"spin–orbit": 0.04}}, "adiabatic_electron_affinity": {"eV": {"ωB97M-V": 0.8, "PBE0-D3(BJ)": 0.69, "r²SCAN-D4": 0.56, "B2GP-PLYP-D3(BJ)": 0.67, "CCSD(T)": 0.76}, "agreement": "They agree on its sign, and span 0.24 eV (30% of ωB97M-V's).", "of_which_eV": {"zero-point": 0.07, "spin–orbit": 0.0}}, "anion's_vertical_detachment_energy": {"eV": {"ωB97M-V": 1.5, "PBE0-D3(BJ)": 1.4, "r²SCAN-D4": 1.23, "B2GP-PLYP-D3(BJ)": 1.32, "CCSD(T)": 1.39}, "agreement": "They agree on its sign, and span 0.27 eV (18% of ωB97M-V's).", "of_which_eV": {"spin–orbit": 0.03}}, "the_ion's_relaxation_from_the_neutral's_structure_in_ωB97M-V_eV": -0.46, "the_extra_electron's_orbital_in_the_relaxed_anion_in_ωB97M-V": {"percent_on": {"Ta 5d": 72, "F 2p": 13, "beyond the free atoms' filled and partly filled shells": 8}, "rms_radius_Å": 1.5, "without_that_electron_it_is_a": "singlet"}}, "breaking": {"a_threshold_is": "The least energy that an electron has to bring, for two parts at rest in their lowest forms. An ion can appear later than that, since no barrier or rate of breaking is calculated, and attachment happens only at the molecule's resonances, which aren't calculated either. A negative threshold means that the step gives out energy. To break a bond into neutrals or an ion pair, an electron usually has to excite the molecule first, which can take several eV more than the energy given. Only the breaks that are listed were calculated, and another, such as one within a ligand or the loss of H2 or HX, may need less.", "breaks": [{"parts": [{"species": "TaF3(NHMe)", "name": "trifluoro(methylamido)tantalum", "spins": {"TaF3(NHMe)": "doublet", "TaF3(NHMe)⁺": "singlet", "TaF3(NHMe)⁻": "singlet"}, "in_ωB97M-V_eV": {"adiabatic ionisation energy": 6.51, "adiabatic electron affinity": 1.48}}, {"species": "F", "name": "fluorine atom", "spins": {"F": "doublet", "F⁺": "triplet", "F⁻": "singlet"}, "in_ωB97M-V_eV": {"adiabatic ionisation energy": 17.43, "adiabatic electron affinity": 3.34}}], "thresholds": [{"bond dissociation energy at 0 K": "TaF4(NHMe) → TaF3(NHMe) + F", "eV": {"ωB97M-V": 6.26, "PBE0-D3(BJ)": 6.16, "r²SCAN-D4": 6.35, "B2GP-PLYP-D3(BJ)": 6.31, "CCSD(T)": 6.3}, "agreement": "They agree on its sign, and span 0.19 eV (3% of ωB97M-V's).", "of_which_eV": {"zero-point": -0.09, "spin–orbit": 0.01}}, {"dissociative ionisation": "e⁻ + TaF4(NHMe) → TaF3(NHMe)⁺ + F + 2 e⁻", "eV": {"ωB97M-V": 12.77, "PBE0-D3(BJ)": 12.59, "r²SCAN-D4": 12.74, "B2GP-PLYP-D3(BJ)": 12.73, "CCSD(T)": 12.81}, "agreement": "They agree on its sign, and span 0.22 eV (2% of ωB97M-V's).", "of_which_eV": {"zero-point": -0.07, "spin–orbit": -0.03}, "dissociation_energy_of_TaF4(NHMe)⁺_into_these_in_ωB97M-V_eV": 3.47}, {"dissociative ionisation": "e⁻ + TaF4(NHMe) → TaF3(NHMe) + F⁺ + 2 e⁻", "eV": {"ωB97M-V": 23.69, "PBE0-D3(BJ)": 23.59, "r²SCAN-D4": 23.87, "B2GP-PLYP-D3(BJ)": 23.68, "CCSD(T)": 23.63}, "agreement": "They agree on its sign, and span 0.28 eV (1% of ωB97M-V's).", "of_which_eV": {"zero-point": -0.09, "spin–orbit": 0.01}, "dissociation_energy_of_TaF4(NHMe)⁺_into_these_in_ωB97M-V_eV": 14.39}, {"dissociative attachment": "e⁻ + TaF4(NHMe) → TaF3(NHMe)⁻ + F", "eV": {"ωB97M-V": 4.78, "PBE0-D3(BJ)": 4.88, "r²SCAN-D4": 5.14, "B2GP-PLYP-D3(BJ)": 4.87, "CCSD(T)": 4.71}, "agreement": "They agree on its sign, and span 0.43 eV (9% of ωB97M-V's).", "of_which_eV": {"zero-point": -0.12, "spin–orbit": 0.02}, "dissociation_energy_of_TaF4(NHMe)⁻_into_these_in_ωB97M-V_eV": 5.58}, {"dissociative attachment": "e⁻ + TaF4(NHMe) → TaF3(NHMe) + F⁻", "eV": {"ωB97M-V": 2.92, "PBE0-D3(BJ)": 2.94, "r²SCAN-D4": 3.06, "B2GP-PLYP-D3(BJ)": 2.96, "CCSD(T)": 2.96}, "agreement": "They agree on its sign, and span 0.14 eV (5% of ωB97M-V's).", "of_which_eV": {"zero-point": -0.09, "spin–orbit": 0.01}, "dissociation_energy_of_TaF4(NHMe)⁻_into_these_in_ωB97M-V_eV": 3.73}, {"ion pair": "e⁻ + TaF4(NHMe) → TaF3(NHMe)⁺ + F⁻ + e⁻", "eV": {"ωB97M-V": 9.43, "PBE0-D3(BJ)": 9.37, "r²SCAN-D4": 9.45, "B2GP-PLYP-D3(BJ)": 9.38, "CCSD(T)": 9.46}, "agreement": "They agree on its sign, and span 0.09 eV (1% of ωB97M-V's).", "of_which_eV": {"zero-point": -0.07, "spin–orbit": -0.03}}]}, {"parts": [{"species": "TaF4", "name": "tantalum tetrafluoride", "spins": {"TaF4": "doublet"}, "notes": ["Its ions weren't calculated here."]}, {"species": "NHMe", "name": "methylaminyl radical", "spins": {"NHMe": "doublet", "NHMe⁺": "singlet", "NHMe⁻": "singlet"}, "in_ωB97M-V_eV": {"adiabatic ionisation energy, to NHMe⁺ (rearranged)": 5.94, "adiabatic electron affinity": 0.39}, "notes": ["NHMe⁺ has 1 stretched or broken C–H bond (2.00 Å) and 1 new N–H contact at a bonding distance (1.02 Å).", "In the search's def2-SVP, the lowest form with the neutral's bonds is a triplet 3.9 eV higher, which may not be a minimum."]}], "thresholds": [{"bond dissociation energy at 0 K": "TaF4(NHMe) → TaF4 + NHMe", "eV": {"ωB97M-V": 3.99, "PBE0-D3(BJ)": 3.91, "r²SCAN-D4": 3.89, "B2GP-PLYP-D3(BJ)": 4.12, "CCSD(T)": 4.07}, "agreement": "They agree on its sign, and span 0.23 eV (6% of ωB97M-V's).", "of_which_eV": {"zero-point": -0.17, "spin–orbit": 0.01}}, {"dissociative ionisation": "e⁻ + TaF4(NHMe) → TaF4 + NHMe⁺ (rearranged) + 2 e⁻", "eV": {"ωB97M-V": 9.93, "PBE0-D3(BJ)": 10.01, "r²SCAN-D4": 10.08, "B2GP-PLYP-D3(BJ)": 10.08, "CCSD(T)": 10.02}, "agreement": "They agree on its sign, and span 0.15 eV (2% of ωB97M-V's).", "of_which_eV": {"zero-point": -0.03, "spin–orbit": 0.01}, "dissociation_energy_of_TaF4(NHMe)⁺_into_these_in_ωB97M-V_eV": 0.63}, {"dissociative attachment": "e⁻ + TaF4(NHMe) → TaF4 + NHMe⁻", "eV": {"ωB97M-V": 3.6, "PBE0-D3(BJ)": 3.64, "r²SCAN-D4": 3.64, "B2GP-PLYP-D3(BJ)": 3.76, "CCSD(T)": 3.63}, "agreement": "They agree on its sign, and span 0.16 eV (4% of ωB97M-V's).", "of_which_eV": {"zero-point": -0.22, "spin–orbit": 0.01}, "dissociation_energy_of_TaF4(NHMe)⁻_into_these_in_ωB97M-V_eV": 4.41}]}], "notes": ["Some or all of the channels that give an ion of TaF4 are missing here, and they may need much less than those given."]}, "structures": [{"species": "TaF4(NHMe)", "spin": "singlet", "in_ωB97X-D3(BJ)": {"parts": [{"part": "Ta", "count": 1, "Hirshfeld_charge_e": 0.94}, {"part": "F", "count": 2, "distances_Å": {"Ta–F": 1.886}, "Hirshfeld_charge_e": -0.22}, {"part": "F", "count": 2, "distances_Å": {"Ta–F": 1.874}, "Hirshfeld_charge_e": -0.22}, {"part": "NHMe", "count": 1, "distances_Å": {"Ta–N": 1.943}, "Hirshfeld_charge_e": -0.04}], "angles_degrees": {"F–Ta–F": [91, 124, 176], "F–Ta–N": [88, 89, 118]}, "zero_point_energy_eV": 1.734, "atoms_Å": "Ta 0.000 0.000 0.000; F -0.106 -0.043 -1.883; F -0.011 0.075 1.888; F 1.338 1.309 -0.076; F 0.326 -1.845 0.044; C -2.811 0.876 -1.012; N -1.847 0.599 0.050; H -2.355 0.679 -1.980; H -3.694 0.239 -0.908; H -3.128 1.922 -0.984; H -2.225 0.761 0.975"}}, {"species": "TaF4(NHMe)⁺", "spin": "doublet", "⟨S²⟩_in_ωB97M-V": 0.75, "starts_relaxed": {"by the learned potential": 22, "by DFT": 3}, "in_ωB97X-D3(BJ)": {"parts": [{"part": "Ta", "count": 1, "Hirshfeld_charge_e": 1.15, "Hirshfeld_spin": 0.03}, {"part": "F", "count": 4, "distances_Å": {"Ta–F": 1.83}, "Hirshfeld_charge_e": -0.14, "Hirshfeld_spin": 0.0}, {"part": "NHMe", "count": 1, "distances_Å": {"Ta–N": 2.255}, "Hirshfeld_charge_e": 0.41, "Hirshfeld_spin": 0.94}], "angles_degrees": {"F–Ta–F": [97, 98, 116, 119, 120], "F–Ta–N": [81, 83, 178]}, "zero_point_energy_eV": 1.685, "atoms_Å": "Ta 0.000 0.000 0.000; F -1.386 -0.495 -1.087; F 1.503 0.721 -0.747; F 0.239 -0.837 1.607; F -0.749 1.547 0.626; C 2.081 -2.537 -0.402; N 0.854 -1.927 -0.801; H 2.595 -1.957 0.362; H 1.875 -3.554 -0.033; H 2.725 -2.670 -1.284; H 0.372 -2.466 -1.523"}}, {"species": "TaF4(NHMe)⁻", "spin": "doublet", "⟨S²⟩_in_ωB97M-V": 0.75, "starts_relaxed": {"by the learned potential": 22, "by DFT": 3}, "in_ωB97X-D3(BJ)": {"parts": [{"part": "Ta", "count": 1, "Hirshfeld_charge_e": 0.59, "Hirshfeld_spin": 0.8}, {"part": "F", "count": 2, "distances_Å": {"Ta–F": 2.004}, "Hirshfeld_charge_e": -0.36, "Hirshfeld_spin": 0.06}, {"part": "F", "count": 2, "distances_Å": {"Ta–F": 1.93}, "Hirshfeld_charge_e": -0.3, "Hirshfeld_spin": 0.01}, {"part": "NHMe", "count": 1, "distances_Å": {"Ta–N": 1.984}, "Hirshfeld_charge_e": -0.25, "Hirshfeld_spin": 0.07}], "angles_degrees": {"F–Ta–F": [88, 91, 136, 178], "F–Ta–N": [84, 98, 112]}, "zero_point_energy_eV": 1.666, "atoms_Å": "Ta 0.000 0.000 0.000; F 1.366 -0.046 -1.466; F -0.084 -1.925 -0.098; F 1.100 1.307 0.898; F -1.317 0.015 1.518; C -1.487 1.277 -2.408; N -1.471 0.851 -1.023; H -1.669 2.358 -2.514; H -0.516 1.059 -2.859; H -2.254 0.755 -3.000; H -2.350 1.024 -0.547"}}], "run_times": ["ωB97X-D3(BJ) relaxations of a neutral species, with its vibrations, and its single points in four functionals and with spin–orbit coupling, and its ions at that structure, its Hartree–Fock orbitals and its dipole in small fields, in PySCF, 2 runs (10 to 11 atoms): 800 to 821 s each on 8 vCPUs (AMD EPYC).", "CCSD(T) in a quadruple-zeta basis, in PySCF, 12 runs (10 to 11 atoms): 312 to 4,272 s each on 32 vCPUs (AMD EPYC, Intel Xeon).", "search over the ions' shapes, conformers and spins, with the learned potential OrbMol-v2, 3 runs (6 to 11 atoms): 38 to 55 s each on 4 vCPUs (AMD EPYC).", "ωB97X-D3(BJ) relaxations of a cation, with its vibrations, and its single points in four functionals and with spin–orbit coupling, in PySCF, 2 runs (10 to 11 atoms): 805 to 881 s each on 8 vCPUs (AMD EPYC, Intel Xeon).", "ωB97X-D3(BJ) relaxations of an anion, with its vibrations, and its single points in four functionals and with spin–orbit coupling, in PySCF, 2 runs (10 to 11 atoms): 661 to 1,352 s each on 8 vCPUs (AMD EPYC).", "search over shapes, conformers and spins, with the learned potential OrbMol-v2 (10 atoms): 26 s on 4 vCPUs (Intel Xeon).", "ωB97X-D3(BJ) relaxations of a neutral species, with its vibrations, and its single points in four functionals and with spin–orbit coupling, and its ions at that structure, its Hartree–Fock orbitals and its dipole in small fields, in PySCF, 2 runs (1 to 6 atoms): 14 to 126 s each on 4 vCPUs (AMD EPYC).", "CCSD(T) in a quadruple-zeta basis, in PySCF, 6 runs (1 to 6 atoms): 7 to 38 s each on 4 vCPUs (AMD EPYC).", "ωB97X-D3(BJ) relaxations of a cation, with its vibrations, and its single points in four functionals and with spin–orbit coupling, in PySCF, 2 runs (1 to 6 atoms): 10 to 101 s each on 4 vCPUs (AMD EPYC).", "ωB97X-D3(BJ) relaxations of an anion, with its vibrations, and its single points in four functionals and with spin–orbit coupling, in PySCF, 2 runs (1 to 6 atoms): 13 to 78 s each on 4 vCPUs (AMD EPYC).", "ωB97X-D3(BJ) relaxations of a neutral species, with its vibrations, and its single points in four functionals and with spin–orbit coupling, in PySCF (5 atoms): 269 s on 4 vCPUs (AMD EPYC).", "CCSD(T) in a quadruple-zeta basis, in PySCF (5 atoms): 430 s on 16 vCPUs (AMD EPYC)."]}